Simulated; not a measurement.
{"formula": "CoRh2S4", "space_group": "Fd-3m", "property": "infrared spectrum", "method": {"name": "r²SCAN, from the harmonic vibrations at Γ and the Born charges, with those charges from Berry phases, and with the electronic permittivity in HSE06", "program": "dft", "known_error": "In our tests of r²SCAN on 200 measured infrared and Raman lines of 41 crystals, half of the frequencies were within 1.6% and nine in ten within 7%, soft ones worst, but no intensity was compared with a measurement; none of those tests was on a magnet."}, "notes": ["In our tests HSE06's electronic permittivity was 5% below the measured one in MnO, and 7 to 25% below PBEsol+U's in four oxides.", "By symmetry, the optical modes are A1g + Eg + 3T2g, seen in Raman spectra alone; 4T1u, seen in infrared spectra alone; and 2A2u + 2Eu + T1g + 2T2u, seen in neither.", "The lines are at their harmonic, transverse frequencies. Stability away from Γ wasn't calculated. Intensities are areas, averaged over directions and for a mole of the formula as it's written. A relative one has the largest as 100, and is null where symmetry forbids the line. Only the main shares of the kinetic energy are given. A line with no motion named may still stretch bonds.", "The remaining notes are on the crystal's structure and ground state.", "r²SCAN's large moments can open a gap in a chalcogenide or pnictide of Fe, Co or Ni that is really a metal, as FeSe is, though a real gap may also be over twice as wide.", "r²SCAN can choose the wrong magnetic order, or give one to a crystal that really has none."], "values": {"infrared_active_lines": 4, "strongest_line_cm-1": 329, "its_intensity_km_per_mol": 750, "total_intensity_km_per_mol": 1086, "highest_polar_longitudinal_frequency_cm-1": 353, "lines": [{"frequency_cm-1": 135, "symmetry": "T2u", "relative_intensity": null, "raman_active": false, "kinetic_energy": "Rh 79%, S 21%"}, {"frequency_cm-1": 146, "symmetry": "T1u", "relative_intensity": 12, "raman_active": false, "kinetic_energy": "Rh 42%, Co 38%, S 20%"}, {"frequency_cm-1": 153, "symmetry": "T2g", "relative_intensity": null, "raman_active": true, "kinetic_energy": "Co 83%, S 17%"}, {"frequency_cm-1": 206, "symmetry": "Eu", "relative_intensity": null, "raman_active": false, "kinetic_energy": "Rh 94%"}, {"frequency_cm-1": 215, "symmetry": "T1u", "relative_intensity": 3, "raman_active": false, "kinetic_energy": "Rh 64%, Co 33%"}, {"frequency_cm-1": 265, "symmetry": "A2u", "relative_intensity": null, "raman_active": false, "kinetic_energy": "Rh 99%"}, {"frequency_cm-1": 280, "symmetry": "T1g", "relative_intensity": null, "raman_active": false, "kinetic_energy": "S 100%", "motion": "stretches Rh–S"}, {"frequency_cm-1": 289, "symmetry": "Eg", "relative_intensity": null, "raman_active": true, "kinetic_energy": "S 100%", "motion": "stretches Rh–S"}, {"frequency_cm-1": 306, "symmetry": "T2u", "relative_intensity": null, "raman_active": false, "kinetic_energy": "S 79%, Rh 21%", "motion": "stretches Rh–S"}, {"frequency_cm-1": 317, "symmetry": "Eu", "relative_intensity": null, "raman_active": false, "kinetic_energy": "S 94%", "motion": "stretches Rh–S"}, {"frequency_cm-1": 329, "symmetry": "T1u", "relative_intensity": 100, "raman_active": false, "kinetic_energy": "S 77%", "motion": "stretches Co–S and Rh–S"}, {"frequency_cm-1": 335, "symmetry": "A2u", "relative_intensity": null, "raman_active": false, "kinetic_energy": "S 99%", "motion": "stretches Rh–S and Co–S"}, {"frequency_cm-1": 337, "symmetry": "T2g", "relative_intensity": null, "raman_active": true, "kinetic_energy": "S 88%"}, {"frequency_cm-1": 344, "symmetry": "T1u", "relative_intensity": 30, "raman_active": false, "kinetic_energy": "S 67%, Rh 33%", "motion": "stretches Rh–S"}, {"frequency_cm-1": 360, "symmetry": "T2g", "relative_intensity": null, "raman_active": true, "kinetic_energy": "S 95%"}, {"frequency_cm-1": 367, "symmetry": "A1g", "relative_intensity": null, "raman_active": true, "kinetic_energy": "S 100%"}]}, "structure": {"origin_choice": 2, "cell": {"a": 9.821}, "sites": [["Co", "8a", 0.125, 0.125, 0.125], ["Rh", "16d", 0.5, 0.5, 0.5], ["S", "32e", 0.2589, 0.2589, 0.2589]], "relaxed_in": "r²SCAN", "starting_structure": "a calculated one from the Materials Project"}, "ground_state": {"method": "r²SCAN", "program": "dft", "energy_above_hull_meV_per_atom": 0, "magnetic_order": "antiferromagnetic"}, "notes_on_the_results": {"notes": ["The Born charges, as means over directions and each element's atoms, are 1.93 for Co, 1.80 for Rh and −1.38 for S. A flat surface's strongest phonon polariton, at which the permittivity is −1, lies at 352 cm⁻¹."]}, "run_times": {"this_property": ["r²SCAN finite-difference Γ-point phonons with their ground state (14 atoms, 6×6×6 k-mesh, spin-polarised): 4.0 min on 16 vCPUs (AMD EPYC).", "r²SCAN single point with Berry-phase polarisation (14 atoms, 6×6×6 k-mesh, spin-polarised): 1.7 min on 4 vCPUs (AMD EPYC).", "r²SCAN single point with Berry-phase polarisation, 4 runs (14 atoms, 6×6×6 k-mesh, spin-polarised): 86 s to 2.0 min each on 16 vCPUs (AMD EPYC), summing to 7.0 min.", "HSE06 single point (14 atoms, 4×4×4 k-mesh, spin-polarised): 99 s on 16 vCPUs (AMD EPYC).", "HSE06 DFPT permittivity and Born charges with their ground state (14 atoms, 4×4×4 k-mesh, 8×8×8 k-mesh for the field's response in a reduced basis, 2×2×2 k-mesh for the exact exchange in that response, spin-polarised): 13 min on 32 vCPUs (AMD EPYC).", "Together these used 10 vCPU-hours."]}}